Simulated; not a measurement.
{"material": "ZnS with Ca on 33.3% of the cation sites, stress-free", "series": ["ZnS with 16 X on cation sites, in a cell of 48 formula units, stress-free: the element X changes", "ZnS with n Ca on cation sites, in a cell of 48 formula units, stress-free: the number n changes"], "method": "Plane-wave PAW DFT in our DFT code, with static nuclei, in a neutral periodic cell of 48 formula units, Zn32Ca16S48. Structures were searched with the learned potential PET-MAD, which also proposed the steps, and relaxed on r²SCAN+rVV10's forces at the k-point (¼, ¼, ¼). Values in r²SCAN, PBEsol and LDA are each relaxed again in that functional, on its own lattice, and HSE06's are single points on the r²SCAN+rVV10 structures. Energies, gaps and charges are taken on four k-points that include Γ, after a search for lower electronic states, which also tries spin in the main method, and in the others if the gap is narrow. A gap is between the last filled and the first empty level there, a defect's included. The smooth cutoff is centred at 570 eV, or 510 eV in HSE06. The cell's size and c/a are free, and it keeps its hexagonal shape. The cations are in one fixed quasi-random arrangement. Coordinations are Hoppe's effective ones, with their weighted bond lengths. The dopants' and vacancies' sites aren't searched again in the reversed state, so it can differ in energy. Uniform reversal is a climbing elastic band on which the columns of atoms along c are held in step. The atoms are otherwise free. A barrier is its top over the starting state. That top wasn't tested for a second unstable direction, so a lower way may lie beside it. The polarisation is half the charge that a reversal moves along c, by Berry phases. Those phases, and the images' and the reversed state's energies, are at (¼, ¼, ¼). The steepest slope is the field along c at which the band's own path would run downhill throughout. Nothing is relaxed in a field, so it only estimates the intrinsic coercive field. Real films switch by nuclei and moving walls, at lower fields. The free path holds no atoms, and its barrier depends on the cell's size. It was searched with PET-MAD, on which its way between the saddles rests. The other methods have only the saddle that is highest in the main one.", "known_errors": ["The checks against measurements give mean differences, for r²SCAN+rVV10 unless another method is named. Our marks were set beforehand. A value's is in brackets, and changes between compositions or stresses have to be within 50% of their size, with 80% going the right way.", "The polarisation, against the remanent one of AlScN, AlBN, AlYN, AlGdN, GaScN and ZnMgO films: 7% off on 15 values (mark 10%); the changes are 37% off; 6 of 6 go the right way. This met our marks.", "The steepest slope of a uniform reversal's energy against its polarisation, in stress-free cells, against alloy films' coercive fields: 4.0 times as large on 9 values (mark 50%). This missed our marks. In clamped AlScN it's 6 times. Films switch by nuclei and moving walls.", "That slope's relative changes, against those of coercive fields: the changes are 39% off; 12 of 14 go the right way. This met our marks.", "Barriers have no measured values. Other dopants weren't checked, nor the effects of vacancies.", "VASP's r²SCAN+rVV10 differs by 1% on 6 barriers (of 228 meV per formula unit on average).", "In undoped crystals, on 24 barriers (of 409 meV per formula unit on average), the differences from the RPA are 3% for r²SCAN+rVV10, 4% for r²SCAN, 8% for PBEsol, 4% for LDA and 2% for HSE06.", "The free path is searched twice, the second time harder, and the lower sound one is kept. ", "Our DFT code warns that the Berry phases' mesh is coarse, but 2×2×4 k-points changed 7 polarisations by 0.2% at most.", "Another quasi-random arrangement of the dopants changed 12 uniform barriers by 4% on average, and 19 meV per formula unit at most."], "starting_state": {"r²SCAN+rVV10": {"a_A": 4.027, "c_A": 6.257, "c_over_a": 1.554, "mean_u": 0.392, "least_and_most_buckling_of_a_column_A": [0.39, 0.87], "volume_per_cation_site_A3": 43.94, "by_element": {"Zn": {"coordination": 3.9, "bond_A": 2.35, "bader_charge_e": 0.96}, "Ca": {"coordination": 4.4, "bond_A": 2.71, "bader_charge_e": 1.51}, "S": {"coordination": 3.6, "bond_A": 2.412, "bader_charge_e": -1.14}}}, "gap_eV": {"r²SCAN+rVV10": 2.68, "HSE06": 3.35}}, "uniform_reversal": {"by the layered hexagonal structure": {"motion": "Each buckled layer flattens, and buckles the other way.", "barrier_meV_per_formula_unit": {"r²SCAN+rVV10": 151.2, "r²SCAN": 154.2, "PBEsol": 143.2, "LDA": 149.9, "HSE06": 143.4}, "polarisation_uC_per_cm2": {"r²SCAN+rVV10": 50.0, "r²SCAN": 49.3, "PBEsol": 50.7, "LDA": 53.3}, "steepest_slope_as_a_field_there_and_back_MV_per_cm": {"r²SCAN+rVV10": [18.3, 17.7], "r²SCAN": [18.3, 18.7], "PBEsol": [18.6, 18.2], "LDA": [19.6, 17.9]}, "reversed_state's_energy_meV_per_formula_unit": {"r²SCAN+rVV10": 2.5, "r²SCAN": 2.0, "PBEsol": 2.2, "LDA": 4.6}, "r²SCAN+rVV10": {"anions'_mean_travel_against_the_cations_A": 1.369, "effective_charge_of_an_anion_over_that_travel_e": -2.0, "images": {"charge_switched_uC_per_cm2": [0.0, 0.7, 1.6, 3.5, 6.6, 11.7, 21.3, 34.8, 49.8, 62.6, 74.8, 84.5, 90.7, 94.5, 97.1, 98.6, 100.0], "energy_meV_per_formula_unit": [0.0, 0.9, 3.7, 10.4, 24.8, 50.7, 92.0, 134.5, 151.4, 138.9, 105.1, 66.0, 36.6, 18.5, 9.1, 4.7, 2.5], "largest_force_left_eV_per_A": 0.06}}, "top": {"r²SCAN+rVV10": {"a_A": 4.214, "c_A": 5.695, "c_over_a": 1.351, "mean_u": 0.5006, "least_and_most_buckling_of_a_column_A": [-0.06, 0.05], "volume_per_cation_site_A3": 43.78, "by_element": {"Zn": {"coordination": 3.6, "bond_A": 2.359, "bader_charge_e": 0.99}, "Ca": {"coordination": 4.8, "bond_A": 2.716, "bader_charge_e": 1.5}, "S": {"coordination": 3.6, "bond_A": 2.437, "bader_charge_e": -1.16}}}, "gap_eV": {"r²SCAN+rVV10": 2.32, "HSE06": 2.94}}}}, "lowest_free_path_found": {"search": "PET-MAD relaxed 10 paths, towards 1 reversed state. The one that was kept, by its r²SCAN+rVV10 top, began as the route by the layered hexagonal structure, taken by single columns. It has 17 high summits in PET-MAD, of which r²SCAN+rVV10 refined 2.", "barrier_meV_per_formula_unit": {"r²SCAN+rVV10": 33.0, "r²SCAN": 32.6, "PBEsol": 29.9, "HSE06": 31.1}, "r²SCAN+rVV10": {"barrier_eV_per_cell": 1.58, "barrier_over_the_lowest_uniform_one": 0.22, "columns_at_the_top": {"under a fifth of the way": 9, "on their way": 1, "over four fifths of the way": 14}}, "top": {"r²SCAN+rVV10": {"a_A": 4.011, "c_A": 6.371, "c_over_a": 1.589, "mean_u": 0.5155, "least_and_most_buckling_of_a_column_A": [-0.93, 0.89], "volume_per_cation_site_A3": 44.38, "by_element": {"Zn": {"coordination": 3.9, "bond_A": 2.344, "bader_charge_e": 0.96}, "Ca": {"coordination": 4.5, "bond_A": 2.737, "bader_charge_e": 1.52}, "S": {"coordination": 3.5, "bond_A": 2.403, "bader_charge_e": -1.15}}}, "gap_eV": {"r²SCAN+rVV10": 2.63, "HSE06": 3.31}}}, "changes": {"from": "ZnS, stress-free", "the barrier to uniform reversal by the layered hexagonal structure, in meV per formula unit": {"r²SCAN+rVV10": -198.5, "r²SCAN": -194.7, "PBEsol": -198.0, "LDA": -211.7, "HSE06": -191.7, "methods_agree_on_the_sign": "yes"}, "the barrier on the lowest free path found, in meV per formula unit": {"r²SCAN+rVV10": -54.8, "r²SCAN": -48.3, "PBEsol": -51.0, "HSE06": -42.6, "methods_agree_on_the_sign": "yes among these, but there is no value in LDA"}, "the polarisation that reverses by the layered hexagonal structure, in μC/cm²": {"r²SCAN+rVV10": -14.2, "r²SCAN": -14.2, "PBEsol": -13.7, "LDA": -12.8, "methods_agree_on_the_sign": "yes"}}, "r²SCAN+rVV10_structure_at_the_top_by_the_layered_hexagonal_structure": {"cell_A": [[12.641, 0.0, 0.0], [0.0, 14.597, 0.0], [0.0, 0.0, 11.389]], "fractional_positions": {"Zn": "0.0014 0.0334 0.9923; 0.1596 0.2559 0.9703; 0.9990 0.1599 0.2489; 0.9827 0.0040 0.4545; 0.1519 0.2534 0.4787; 0.9849 0.1722 0.6990; 0.1429 0.4192 0.7083; 0.0017 0.6830 0.1955; 0.1518 0.9255 0.2266; 0.9767 0.5039 0.4571; 0.9933 0.6748 0.7413; 0.1541 0.9302 0.7202; 0.3355 0.1636 0.2280; 0.4955 0.3934 0.2346; 0.5162 0.2407 0.4877; 0.3334 0.4917 0.9724; 0.5061 0.7269 0.9511; 0.5073 0.9269 0.2250; 0.5186 0.7460 0.4909; 0.5187 0.9021 0.7215; 0.8395 0.2551 0.9917; 0.6712 0.1563 0.2072; 0.6801 0.9960 0.4872; 0.8235 0.2442 0.4582; 0.6867 0.1635 0.7455; 0.8362 0.4173 0.7193; 0.6547 0.4971 0.9974; 0.8332 0.9254 0.1977; 0.6721 0.4965 0.4550; 0.8329 0.7538 0.4627; 0.6941 0.6669 0.7194; 0.8462 0.9275 0.7468", "Ca": "0.1530 0.4060 0.2245; 0.9906 0.4943 0.9673; 0.1769 0.7690 0.9736; 0.1543 0.7584 0.4718; 0.3386 0.0002 0.9720; 0.5054 0.2502 0.9751; 0.3454 0.0057 0.4740; 0.3212 0.1727 0.7217; 0.5156 0.4153 0.7218; 0.3433 0.6621 0.2220; 0.3319 0.4827 0.4733; 0.3339 0.6642 0.7168; 0.6650 0.9931 0.9671; 0.8229 0.4116 0.2260; 0.8310 0.7599 0.9702; 0.6693 0.6715 0.2273", "S": "0.9867 0.0056 0.2253; 0.1658 0.2230 0.2462; 0.9861 0.1654 0.4762; 0.1302 0.4154 0.4630; 0.0006 0.0121 0.7217; 0.1360 0.2616 0.7033; 0.9999 0.1874 0.9715; 0.1777 0.4110 0.9756; 0.9880 0.5266 0.2126; 0.1595 0.7606 0.2188; 0.9772 0.6591 0.4799; 0.1493 0.9409 0.4452; 0.9917 0.5059 0.7216; 0.1506 0.7688 0.7179; 0.0077 0.6710 0.9592; 0.1471 0.9447 0.0013; 0.3488 0.0039 0.2230; 0.5028 0.2362 0.2266; 0.3384 0.1930 0.4791; 0.5251 0.4004 0.4825; 0.3262 0.9836 0.7198; 0.5236 0.2298 0.7355; 0.3127 0.1792 0.9706; 0.4964 0.4286 0.9684; 0.3448 0.4777 0.2304; 0.5018 0.7761 0.2235; 0.3515 0.6730 0.4744; 0.5271 0.9069 0.5038; 0.3109 0.4800 0.7155; 0.5302 0.7371 0.7179; 0.3445 0.6513 0.9717; 0.4989 0.8838 0.9412; 0.6683 0.9969 0.2231; 0.8353 0.2299 0.2323; 0.6688 0.1557 0.4662; 0.8281 0.4102 0.4696; 0.6824 0.0034 0.7260; 0.8311 0.2562 0.7183; 0.6916 0.1694 0.9863; 0.8055 0.4083 0.9771; 0.6362 0.4905 0.2316; 0.8497 0.7687 0.2183; 0.6769 0.6624 0.4684; 0.8344 0.9139 0.4752; 0.6935 0.5124 0.7210; 0.8383 0.7634 0.7234; 0.6616 0.6523 0.9801; 0.8602 0.9379 0.9699"}}, "notes_on_the_results": {"doubts": ["In LDA no saddle was found near the free path's top, so it has no value there."]}, "run_times": ["one route's r²SCAN+rVV10 relaxations and elastic bands in our DFT code, with starts and steps from PET-MAD (96 atoms): 1,245 s on 8 vCPUs (AMD EPYC 9755).", "a search for paths with PET-MAD, and its r²SCAN+rVV10 saddles in our DFT code, 2 runs (96 atoms): 2,606 to 5,307 s each on 16 vCPUs (AMD EPYC 9755, Intel Xeon 6975P-C).", "r²SCAN+rVV10 single points in our DFT code, with a search for lower electronic states and Bader charges (96 atoms): 1,335 s on 8 vCPUs (AMD EPYC 9755).", "the phases, bands and saddle relaxed again in r²SCAN, in our DFT code, with steps from PET-MAD (96 atoms): 2,056 s on 8 vCPUs (AMD EPYC 9755).", "r²SCAN single points in our DFT code, with a search for lower electronic states (96 atoms): 234 s on 8 vCPUs (AMD EPYC 9755).", "the phases, bands and saddle relaxed again in PBEsol, in our DFT code, with steps from PET-MAD (96 atoms): 1,537 s on 8 vCPUs (AMD EPYC 9755).", "PBEsol single points in our DFT code, with a search for lower electronic states (96 atoms): 182 s on 8 vCPUs (AMD EPYC 9755).", "the phases, bands and saddle relaxed again in LDA, in our DFT code, with steps from PET-MAD (96 atoms): 1,551 s on 8 vCPUs (AMD EPYC 9755).", "LDA single points in our DFT code, with a search for lower electronic states (96 atoms): 139 s on 8 vCPUs (AMD EPYC 9755).", "HSE06 single points in our DFT code, with a search for lower electronic states (96 atoms): 48 s on one H100.", "r²SCAN+rVV10 single points in our DFT code, with a search for lower electronic states and Berry phases (96 atoms): 451 s on 8 vCPUs (AMD EPYC 9755).", "r²SCAN single points in our DFT code, with a search for lower electronic states and Berry phases (96 atoms): 494 s on 8 vCPUs (AMD EPYC 9755).", "PBEsol single points in our DFT code, with a search for lower electronic states and Berry phases (96 atoms): 331 s on 8 vCPUs (AMD EPYC 9755).", "LDA single points in our DFT code, with a search for lower electronic states and Berry phases (96 atoms): 368 s on 8 vCPUs (AMD EPYC 9755)."]}